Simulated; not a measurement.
{"formula": "Ba2AgAu3Al4", "space_group": "P-4m2", "property": "Mössbauer parameters", "of": {"nucleus": "197Au"}, "method": {"name": "r²SCAN", "program": "dft", "known_error": "Those of linear gold(I) were 11 to 38% too small, and those of square-planar gold(III) up to 1.9 mm/s off, most of all where the measured one is near zero."}, "notes": ["Spin–orbit coupling is left out, which can move the gradients at and beside Au. In our tests it moved some heavy elements' by next to nothing, and Bi's in Bi₂Se₃ by over half.", "Where the asymmetry is near 1, the signs and Vzz's axis say little.", "The line was fitted to shifts from −1.47 to +2.45 mm/s, so one outside that range may be further off."], "values": {"sites": {"Au1": {"isomer_shift_mm_per_s": null, "quadrupole_splitting_mm_per_s": 1.33, "Vzz_1e21_V_per_m2": 12.5, "asymmetry": 0, "Vzz_axis": "along c"}, "Au2": {"isomer_shift_mm_per_s": null, "quadrupole_splitting_mm_per_s": 0.15, "Vzz_1e21_V_per_m2": 1.23, "asymmetry": 0.87, "Vzz_axis": "along c (towards a neighbouring Al)"}}}, "structure": {"cell": {"a": 4.646, "c": 10.575}, "sites": [["Ba", "2g", 0, 0.5, 0.2501], ["Ag", "1a", 0, 0, 0], ["Au", "1b", 0.5, 0.5, 0], ["Au", "2g", 0, 0.5, 0.6236], ["Al", "1c", 0.5, 0.5, 0.5], ["Al", "1d", 0, 0, 0.5], ["Al", "2g", 0, 0.5, 0.8775]], "relaxed_in": "r²SCAN", "starting_structure": "a calculated one from the Alexandria database"}, "ground_state": {"method": "r²SCAN", "program": "dft", "energy_above_hull_meV_per_atom": 51, "magnetic_order": "none"}, "notes_on_the_results": {"notes": ["The parameters are for atoms at rest. Velocities are for the γ ray of 77.3 keV. The splitting has the sign of eQVzz, for the ground level's tabulated quadrupole moment Q of +547 mb (Stone, IAEA, INDC(NDS)-0833, 2021). A site's number counts its element's sites in the structure's order.", "At Au1 the isomer shift comes out as +4.75 mm/s.", "At Au2 the isomer shift comes out as +5.21 mm/s.", "By Löwdin's projections in the DFT code, Au1's d orbitals hold 9.61 electrons, and dxy + dx²−y² − (dxz + dyz)/2 − dz² is −0.01, with z along the axis of Vzz; Au2's d orbitals hold 9.56 electrons, and dxy + dx²−y² − (dxz + dyz)/2 − dz² is −0.02, with z along the axis of Vzz. These counts move charge from anions to cations, so they compare only between sites with like neighbours, and to about 0.03 electron. A positive imbalance makes Vzz more positive, but uneven p orbitals, which aren't counted, often outweigh it.", "The isomer shift is against a source in Pt, from the density at the nucleus by a straight line that is fitted to the measured shifts of 12 sites. It misses those by nearly a fifth of their range, so the shift isn't given as a value."]}, "run_times": {"this_property": ["r²SCAN single point with electric field gradients (10 atoms, 1,690 k-points): 3.0 min on 4 vCPUs (Intel Xeon).", "r²SCAN single point with electric field gradients on a coarser k-mesh as a check (10 atoms, 784 k-points): 34 s on 4 vCPUs (Intel Xeon).", "r²SCAN single point (10 atoms, 384 k-points): 26 s on 4 vCPUs (AMD EPYC).", "Together these used 16 vCPU-minutes."]}}